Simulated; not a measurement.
{"formula": "YAg2SbSe4", "space_group": "P2/m", "property": "band gap", "method": {"name": "HSE06, without phonons or spin–orbit coupling, but for the values that name the coupling", "program": "dft", "known_error": "In our tests on 80 compounds of Cu or Ag, HSE06 missed the measured gap by 0.35 eV on average, and was usually too narrow."}, "notes": ["The change that spin–orbit coupling makes to the gap is from HSE06 made self-consistent with it.", "Coordinates of k are in the reciprocal axes of the conventional cell."], "structure": {"cell": {"a": 6.921, "b": 4.123, "c": 7.187, "beta": 110.49}, "sites": [["Ag", "1a", 0, 0, 0], ["Ag", "1f", 0, 0.5, 0.5], ["Y", "1e", 0.5, 0.5, 0], ["Sb", "1g", 0.5, 0, 0.5], ["Se", "2m", 0.2535, 0, 0.7499], ["Se", "2n", 0.2481, 0.5, 0.2471]], "relaxed_in": "r²SCAN", "starting_structure": "a calculated one from the Alexandria database"}, "values": {"band_gap_eV": 0.4, "gap_type": "indirect", "valence_top_at": "zone-boundary point k = (0, 0.5, 0)", "conduction_bottom_at": "zone-boundary point k = (0.5, 0, 0)", "least_direct_gap_eV": 1.2, "least_direct_gap_at": "zone-boundary point k = (0, 0, 0.5)", "band_gap_with_spin_orbit_eV": 0.37, "least_direct_gap_with_spin_orbit_eV": 1.14}, "ground_state": {"method": "r²SCAN", "program": "dft", "energy_above_hull_meV_per_atom": 39, "band_gap_eV": 0.16, "band_gap_with_spin_orbit_eV": 0.14, "magnetic_order": "none"}, "run_times": {"this_property": ["HSE06 single point with band energies (8 atoms, 80 k-points, bands at 5 k-points): 38 s on 16 vCPUs (AMD EPYC).", "HSE06 single point (8 atoms, 80 k-points): 67 s on 16 vCPUs (AMD EPYC).", "HSE06 single point (8 atoms, 16 k-points): 12 s on 16 vCPUs (AMD EPYC).", "HSE06+SOC single point (8 atoms, 16 k-points): 50 s on 16 vCPUs (AMD EPYC).", "Together these used 45 vCPU-minutes."]}}